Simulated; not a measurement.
{"formula": "Zr3RuO", "space_group": "Cmcm", "property": "Bader charges", "method": {"name": "r²SCAN, with Bader's analysis of the density", "program": "our DFT code", "known_error": "In our tests on over 100 crystals, our DFT code's and VASP's mean charges of an element differed by 0.01 e in the median, and by about 0.3 e at most, in perchlorates, where our DFT code's match a calculation with all the electrons."}, "notes": ["Sites are numbered by element in the order of the structure's list, and are given only where an element's atoms differ by 0.05 e or more.", "A Bader charge is not an oxidation state: in a salt it's usually smaller, and in an alloy it also counts how the atoms share the space.", "Our own script averages the atoms' charges, and gives any maximum of the density on a bond between two like atoms of a non-metal or metalloid to those atoms.", "Electrons between the atoms, as in an electride, count as an atom's unless the density has a maximum there."], "structure": {"cell": {"a": 3.296, "b": 11.431, "c": 8.915}, "sites": [["Zr", "4c", 0, 0.0573, 0.25], ["Zr", "8f", 0, 0.3645, 0.0596], ["Ru", "4c", 0, 0.7464, 0.25], ["O", "4a", 0, 0, 0]], "relaxed_in": "r²SCAN", "starting_structure": "a calculated one from the Open Quantum Materials Database"}, "values": {"mean_charges_e": {"Zr": 1.32, "Ru": -2.44, "O": -1.5}, "charges_of_unlike_sites_e": {"Zr1": 1.12, "Zr2": 1.41}, "mean_basin_volumes_Å3": {"Zr": 15.4, "Ru": 26.7, "O": 11.1}}, "ground_state": {"method": "r²SCAN", "program": "our DFT code", "energy_above_hull_meV_per_atom": 50, "magnetic_order": "none"}, "run_times": {"this_property": ["Our DFT code, r²SCAN single point with Bader charges (10 atoms, 600 k-points): 35 s on 4 vCPUs (AMD EPYC)."]}}